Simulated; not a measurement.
{"formula": "Ti2Se", "space_group": "Pnnm", "property": "magnetic moments under pressure", "method": {"name": "r²SCAN, from cells of slightly less and more volume with the shape and atoms relaxed, at 0 K", "program": "dft", "known_error": "In our tests of r²SCAN on three strongly magnetic metals, the net moment's fall with pressure was within 12% of the measured one in two of them, but three times too small in YFe₂, and in 29 crystals whose d ln m/d ln V was 1 or more, another meta-GGA found no magnetic order in half, and typically differed by a factor of two in the rest."}, "caution": "The crystal's structure or ground state is in some doubt; see the notes after the results.", "values": {"log_moment_slope_with_log_volume": null, "hydrostatic_bulk_modulus_GPa": 132}, "structure": {"cell": {"a": 11.722, "b": 14.488, "c": 3.439}, "sites": [["Ti", "4g", 0.0291, 0.1086, 0], ["Ti", "4g", 0.0867, 0.5765, 0], ["Ti", "4g", 0.3129, 0.7055, 0], ["Ti", "4g", 0.3554, 0.4795, 0], ["Ti", "4g", 0.3861, 0.9257, 0], ["Ti", "4g", 0.4069, 0.2382, 0], ["Se", "4g", 0.0662, 0.294, 0], ["Se", "4g", 0.1878, 0.8501, 0], ["Se", "4g", 0.2544, 0.0863, 0]], "relaxed_in": "r²SCAN", "starting_structure": "a measured one from the Crystallography Open Database"}, "ground_state": {"method": "r²SCAN", "program": "dft", "energy_above_hull_meV_per_atom": 0, "magnetic_order": "antiferromagnetic", "kind_of_order_is_decided_in_this_method": false}, "notes_on_the_results": {"notes": ["With 2% less and more volume (steps of 0.02 in ln V), and the shape and atoms relaxed, in the same magnetic order, the pressure changes by +2.77 and −2.51 GPa, which is a bulk modulus of 132 GPa. Each 1% of volume changes a by 0.32%, b by 0.32% and c by 0.36%.", "The moments are lost when squeezed, so no slope is given. From the squeezed cell to the stretched one, the integral of the spin density's size is 0.023, 0.086 and 0.131 μB per atom.", "The remaining notes are on the crystal's structure and ground state.", "The magnetic order is undecided, since the lowest states are too close to rank with confidence. Only some starts reach its moments, and DFT often gives such a metal moments that the real one lacks, so this one's may not be real."]}, "run_times": {"this_property": ["r²SCAN relaxation in a fixed cell, 6 runs (72 atoms, 90 k-points, spin-polarised): from 2.0 h (3 steps) to 9.6 h (6 steps) on 16 vCPUs (AMD EPYC), summing to 33 h.", "r²SCAN relaxation in a fixed cell (72 atoms, 90 k-points, spin-polarised, 3 steps): 1.9 h on 32 vCPUs (AMD EPYC).", "r²SCAN relaxation in a fixed cell, with its SCF unconverged (72 atoms, 90 k-points, spin-polarised): 2.7 h on 16 vCPUs (AMD EPYC).", "Together these used 637 vCPU-hours."]}}